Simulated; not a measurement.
{"material": "HfGa₃ on Si(001)", "family": "metallic compounds on silicon and germanium", "design": {"semiconductor": "Si", "face": "(001)", "contact": "HfGa3"}, "name": "HfGa₃ on Si(001)", "semiconductor": "Si", "semiconductor_face": "(001)", "contact": "HfGa3", "contact_structure": "relaxed from COD 1522705", "contact_space_group": "I4/mmm", "spin": "none, so any magnetic order is left out", "terminating_element": null, "segregated_element": null, "method": "Periodic cells of alternating semiconductor and contact, each with two interfaces and its own orientation of the contact, which takes the strain. The learned potential PET-MAD chose each cell's endings and arrangement. Our DFT code then relaxed all but the semiconductor's middle in r²SCAN (PAW, 480 eV). A barrier joins r²SCAN's Fermi level to the bulk's HSE06 band edges through the electrostatic potential in that middle, with spin–orbit coupling in the valence edge. It and the interface energy are means of the cell's two interfaces. The interface energy is against the bulk semiconductor and the strained contact, whose strain energy is the learned potential's, at the chemical potentials given, which are in the middle of any range that is left free, and against the pure element for any added atoms. That with no reservoir has each cell at the potentials that favour it least, of those that the two crystals allow. A relaxation has settled once its forces are under 0.12 eV/Å and the next step promises under 0.03 eV, or once they are under 0.35 eV/Å and two steps have gained under 0.03 eV.", "check_against_measurements": {"summary": "This method failed its comparison with measurements on such contacts. Against published barriers of 12 compound contacts on Si and Ge, half of them sputtered nitrides and most with one reading, it was 0.30 eV off (root mean square). The difference between two contacts was 0.36 eV off, which is worse than the 0.26 eV of predicting none, and had the right sign in only 7 of 18 pairs that differ by 0.2 eV or more. Three of the nitrides, including the worst miss, had an amorphous layer at the interface, which the calculation lacks, but it fails without them too. SiGe and interface energies are unchecked. So these values are this method's, and aren't known to be a real contact's.", "properties": {}}, "notes": ["every interface is clean and at 0 K; the search lets the outer 3 to 4 Å of each crystal mix, which for a reactive metal can take up most or all of the contact, as that may be only 11 Å thick", "the search is short and can miss the lowest arrangement, and the barriers have no image lowering or band bending", "the k-mesh is shifted to leave out the zone's centre, so states at a band's very edge aren't sampled; a negative barrier means that the Fermi level lies in the band, and its size is rough", "VASP supplied the band edges' small steps from the k-mesh to the true extrema, and the spin–orbit shift"], "caution": "Some of these results are doubtful; see the notes after them.", "electron_barrier_eV": 0.18, "hole_barrier_eV": 0.94, "hse06_band_gap_eV": 1.12, "interface_energy_J_per_m2": 1.08, "interface_energy_with_no_reservoir_J_per_m2": 1.54, "values_are": "means over the cells", "cells_without_a_result": 0, "barrier_standard_error_eV": 0.1, "barrier_standard_error_is": "from these cells' scatter", "chemical_potentials_against_the_elements_eV": {"Si": 0.0, "Hf": -0.82, "Ga": -0.28}, "cells": [{"contact_face": "(001)", "contact_strains_percent": [-0.3, -0.3], "area_angstrom2": 59.2, "formula": "Ga40Hf18Si64", "electron_barrier_eV": -0.1, "hole_barrier_eV": 1.22, "interface_energy_J_per_m2": 0.94, "depth_of_the_deepest_atom_whose_bonding_differs_from_the_bulks_angstrom": 4.0, "k_mesh": [4, 4, 1], "largest_force_eV_per_angstrom": 0.099, "relaxation_settled": true, "thickest_mixed_layer_angstrom": 0.5, "contact_atoms": 58, "contact_atoms_over_3.6_angstrom_from_the_semiconductors": 40, "structure_from_the_learned_potential": {"lattice_angstrom": [[7.693, 0.0, 0.0], [0.0, 7.693, 0.0], [-1.935, -0.006, 37.462]], "species": ["Ga", "Ga", "Ga", "Ga", "Ga", "Ga", "Ga", "Ga", "Ga", "Ga", "Ga", "Hf", "Hf", "Hf", "Hf", "Ga", "Si", "Si", "Si", "Si", "Hf", "Si", "Si", "Si", "Si", "Si", "Si", "Si", "Si", "Si", "Si", "Si", "Si", "Si", "Si", "Si", "Si", "Si", "Si", "Si", "Si", "Si", "Si", "Si", "Si", "Si", "Si", "Si", "Si", "Si", "Si", "Si", "Si", "Si", "Si", "Si", "Si", "Si", "Si", "Si", "Si", "Si", "Si", "Si", "Si", "Si", "Si", "Si", "Si", "Si", "Si", "Si", "Si", "Si", "Si", "Si", "Si", "Hf", "Si", "Si", "Si", "Si", "Hf", "Hf", "Hf", "Hf", "Ga", "Ga", "Ga", "Ga", "Ga", "Ga", "Ga", "Ga", "Ga", "Ga", "Ga", "Ga", "Hf", "Hf", "Hf", "Hf", "Ga", "Ga", "Ga", "Ga", "Ga", "Ga", "Ga", "Ga", "Ga", "Ga", "Ga", "Ga", "Hf", "Hf", "Hf", "Hf", "Ga", "Ga", "Ga", "Ga"], "cartesian_positions_angstrom": [[7.695, 5.803, -14.267], [7.691, 1.904, -14.266], [1.929, 3.859, -14.247], [5.762, 3.853, -14.248], [1.953, 0.006, -14.215], [5.739, 7.703, -14.215], [3.849, 1.885, -14.206], [3.846, 5.823, -14.206], [7.698, 7.7, -12.372], [3.852, 3.853, -12.317], [7.698, 3.854, -12.328], [1.894, 5.823, -11.859], [5.808, 5.822, -11.862], [5.808, 1.881, -11.858], [1.893, 1.882, -11.859], [3.854, 7.698, -11.8], [3.856, 5.046, -10.04], [3.852, 2.663, -10.042], [7.7, 5.018, -10.015], [7.7, 2.692, -10.012], [0.006, 7.7, -9.615], [1.966, 1.947, -8.864], [5.74, 1.943, -8.865], [1.966, 5.751, -8.861], [5.743, 5.753, -8.86], [1.93, 7.696, -7.517], [5.768, 7.695, -7.515], [5.797, 3.846, -7.443], [1.902, 3.848, -7.441], [3.85, 3.847, -6.115], [3.848, 0.002, -6.135], [0.002, 3.847, -6.09], [0.002, 0.0, -6.123], [3.846, 5.77, -4.76], [3.846, 1.923, -4.76], [0.0, 5.77, -4.76], [0.0, 1.923, -4.76], [5.77, 1.923, -3.4], [5.77, 5.77, -3.4], [1.923, 1.923, -3.4], [1.923, 5.77, -3.4], [5.77, 3.846, -2.04], [5.77, 7.693, -2.04], [1.923, 3.846, -2.04], [1.923, 7.693, -2.04], [0.0, 0.0, -0.68], [0.0, 3.846, -0.68], [3.846, 0.0, -0.68], [3.846, 3.846, -0.68], [0.0, 1.923, 0.68], [0.0, 5.77, 0.68], [3.846, 1.923, 0.68], [3.846, 5.77, 0.68], [1.923, 5.77, 2.04], [1.923, 1.923, 2.04], [5.77, 5.77, 2.04], [5.77, 1.923, 2.04], [1.923, 7.693, 3.4], [1.923, 3.846, 3.4], [5.77, 7.693, 3.4], [5.77, 3.846, 3.4], [3.846, 3.846, 4.76], [3.846, 0.0, 4.76], [0.0, 3.846, 4.76], [0.0, 0.0, 4.76], [3.844, 5.769, 6.114], [3.845, 1.923, 6.136], [7.69, 5.769, 6.087], [7.693, 1.923, 6.122], [1.895, 5.766, 7.438], [5.792, 5.766, 7.439], [5.768, 1.92, 7.512], [1.923, 1.92, 7.515], [5.734, 7.668, 8.86], [1.955, 7.666, 8.862], [5.73, 3.861, 8.86], [1.954, 3.865, 8.861], [7.693, 1.917, 9.614], [7.687, 4.601, 10.012], [7.688, 6.93, 10.019], [3.843, 4.575, 10.044], [3.846, 6.964, 10.046], [1.886, 3.795, 11.865], [5.798, 3.794, 11.866], [1.886, 0.043, 11.866], [5.798, 0.042, 11.868], [3.845, 1.919, 11.812], [7.69, 5.766, 12.336], [3.842, 5.765, 12.328], [7.689, 1.919, 12.374], [1.942, 1.919, 14.222], [5.732, 1.923, 14.219], [3.833, 0.044, 14.211], [3.837, 3.801, 14.212], [-0.013, 3.818, 14.267], [-0.008, 0.024, 14.27], [1.921, 5.772, 14.254], [5.756, 5.766, 14.251], [3.84, 5.768, 16.449], [3.838, 1.924, 16.492], [-0.008, 5.768, 16.469], [-0.008, 1.923, 16.477], [5.762, 3.844, 16.582], [5.762, 7.695, 16.551], [1.92, 3.844, 16.55], [1.92, 7.694, 16.598], [3.833, 3.856, 18.737], [3.843, 7.688, 18.73], [7.685, 3.846, 18.736], [7.675, 7.698, 18.728], [5.755, 5.775, 18.73], [5.764, 1.924, 18.739], [1.914, 5.765, 18.729], [1.905, 1.934, 18.737], [1.914, 7.695, 20.975], [1.916, 3.85, 21.014], [5.762, 7.695, 20.985], [5.762, 3.85, 20.996], [3.838, 5.775, 20.934], [3.838, 1.924, 20.896], [-0.004, 5.774, 20.904], [-0.004, 1.924, 20.935]]}, "structure_relaxed_in_r2scan": {"lattice_angstrom": [[7.693, 0.0, 0.0], [0.0, 7.693, 0.0], [-1.925, -0.008, 37.354]], "species": ["Ga", "Ga", "Ga", "Ga", "Ga", "Ga", "Ga", "Ga", "Ga", "Ga", "Ga", "Hf", "Hf", "Hf", "Hf", "Ga", "Si", "Si", "Si", "Si", "Hf", "Si", "Si", "Si", "Si", "Si", "Si", "Si", "Si", "Si", "Si", "Si", "Si", "Si", "Si", "Si", "Si", "Si", "Si", "Si", "Si", "Si", "Si", "Si", "Si", "Si", "Si", "Si", "Si", "Si", "Si", "Si", "Si", "Si", "Si", "Si", "Si", "Si", "Si", "Si", "Si", "Si", "Si", "Si", "Si", "Si", "Si", "Si", "Si", "Si", "Si", "Si", "Si", "Si", "Si", "Si", "Si", "Hf", "Si", "Si", "Si", "Si", "Hf", "Hf", "Hf", "Hf", "Ga", "Ga", "Ga", "Ga", "Ga", "Ga", "Ga", "Ga", "Ga", "Ga", "Ga", "Ga", "Hf", "Hf", "Hf", "Hf", "Ga", "Ga", "Ga", "Ga", "Ga", "Ga", "Ga", "Ga", "Ga", "Ga", "Ga", "Ga", "Hf", "Hf", "Hf", "Hf", "Ga", "Ga", "Ga", "Ga"], "cartesian_positions_angstrom": [[7.691, 5.796, -14.194], [7.694, 1.906, -14.188], [1.93, 3.851, -14.209], [5.765, 3.852, -14.208], [1.976, 0.004, -14.116], [5.715, 7.696, -14.113], [3.847, 1.868, -14.103], [3.848, 5.831, -14.111], [7.691, 7.697, -12.227], [3.846, 3.851, -12.254], [7.694, 3.85, -12.28], [1.917, 5.833, -11.805], [5.776, 5.827, -11.814], [5.774, 1.872, -11.81], [1.919, 1.87, -11.812], [3.849, 7.697, -11.362], [3.848, 5.043, -10.024], [3.845, 2.66, -10.026], [7.692, 5.013, -10.013], [7.694, 2.679, -10.017], [0.005, 7.692, -9.48], [1.959, 1.945, -8.884], [5.733, 1.945, -8.888], [1.96, 5.754, -8.889], [5.736, 5.754, -8.889], [1.968, 7.695, -7.523], [5.727, 7.696, -7.524], [5.794, 3.85, -7.476], [1.9, 3.848, -7.475], [3.847, 3.847, -6.137], [3.848, -0.0, -6.116], [0.0, 3.847, -6.11], [0.001, -0.0, -6.161], [3.846, 5.77, -4.76], [3.846, 1.923, -4.76], [0.0, 5.77, -4.76], [0.0, 1.923, -4.76], [5.77, 1.923, -3.4], [5.77, 5.77, -3.4], [1.923, 1.923, -3.4], [1.923, 5.77, -3.4], [5.77, 3.846, -2.04], [5.77, 7.693, -2.04], [1.923, 3.846, -2.04], [1.923, 7.693, -2.04], [0.0, 0.0, -0.68], [0.0, 3.846, -0.68], [3.846, 0.0, -0.68], [3.846, 3.846, -0.68], [0.0, 1.923, 0.68], [0.0, 5.77, 0.68], [3.846, 1.923, 0.68], [3.846, 5.77, 0.68], [1.923, 5.77, 2.04], [1.923, 1.923, 2.04], [5.77, 5.77, 2.04], [5.77, 1.923, 2.04], [1.923, 7.693, 3.4], [1.923, 3.846, 3.4], [5.77, 7.693, 3.4], [5.77, 3.846, 3.4], [3.846, 3.846, 4.76], [3.846, 0.0, 4.76], [0.0, 3.846, 4.76], [0.0, 0.0, 4.76], [3.847, 5.769, 6.133], [3.845, 1.923, 6.112], [7.692, 5.769, 6.108], [7.691, 1.923, 6.156], [1.9, 5.767, 7.47], [5.792, 5.768, 7.47], [5.725, 1.921, 7.515], [1.965, 1.92, 7.516], [5.733, 7.671, 8.876], [1.959, 7.672, 8.879], [5.732, 3.862, 8.881], [1.956, 3.862, 8.88], [7.686, 1.925, 9.474], [7.693, 4.604, 10.007], [7.691, 6.938, 10.011], [3.844, 4.574, 10.017], [3.847, 6.957, 10.019], [1.917, 3.789, 11.808], [5.776, 3.782, 11.798], [1.918, 0.051, 11.805], [5.773, 0.054, 11.806], [3.843, 1.919, 11.353], [7.691, 5.766, 12.274], [3.846, 5.765, 12.248], [7.694, 1.919, 12.219], [1.976, 1.921, 14.108], [5.718, 1.92, 14.112], [3.846, 0.057, 14.097], [3.844, 3.785, 14.105], [0.001, 3.82, 14.189], [-0.002, 0.018, 14.182], [1.928, 5.765, 14.202], [5.762, 5.767, 14.204], [3.844, 5.767, 16.391], [3.844, 1.92, 16.396], [0.0, 5.767, 16.425], [0.0, 1.921, 16.4], [5.762, 3.836, 16.478], [5.762, 7.7, 16.457], [1.929, 3.834, 16.479], [1.927, 7.698, 16.436], [3.84, 3.839, 18.675], [3.842, 7.69, 18.667], [7.698, 3.838, 18.679], [7.692, 7.691, 18.67], [5.762, 5.771, 18.67], [5.768, 1.917, 18.679], [1.926, 5.77, 18.673], [1.924, 1.918, 18.682], [1.922, 7.689, 20.952], [1.923, 3.842, 20.958], [5.766, 7.688, 20.948], [5.766, 3.842, 20.924], [3.838, 5.774, 20.869], [3.839, 1.91, 20.908], [0.004, 5.772, 20.871], [0.004, 1.909, 20.892]]}}, {"contact_face": "(112)", "contact_strains_percent": [3.2, -0.3], "area_angstrom2": 59.2, "formula": "Ga32Hf12Si68", "electron_barrier_eV": 0.35, "hole_barrier_eV": 0.77, "interface_energy_J_per_m2": 1.02, "rough_electron_barriers_at_the_semiconductors_upper_and_lower_faces_from_the_field_in_its_middle_eV": [0.13, 0.57], "k_mesh": [4, 4, 1], "largest_force_eV_per_angstrom": 0.086, "relaxation_settled": true, "thickest_mixed_layer_angstrom": 0.2, "contact_atoms": 44, "contact_atoms_over_3.6_angstrom_from_the_semiconductors": 24, "structure_from_the_learned_potential": {"lattice_angstrom": [[7.693, 0.0, 0.0], [0.0, 7.693, 0.0], [1.024, 0.777, 35.924]], "species": ["Ga", "Ga", "Ga", "Ga", "Ga", "Ga", "Hf", "Hf", "Ga", "Ga", "Hf", "Hf", "Ga", "Ga", "Ga", "Ga", "Si", "Si", "Si", "Si", "Si", "Si", "Si", "Si", "Si", "Si", "Si", "Si", "Si", "Si", "Si", "Si", "Si", "Si", "Si", "Si", "Si", "Si", "Si", "Si", "Si", "Si", "Si", "Si", "Si", "Si", "Si", "Si", "Si", "Si", "Si", "Si", "Si", "Si", "Si", "Si", "Si", "Si", "Si", "Si", "Si", "Si", "Si", "Si", "Si", "Si", "Si", "Si", "Si", "Si", "Si", "Si", "Si", "Si", "Si", "Si", "Si", "Si", "Si", "Si", "Si", "Si", "Hf", "Hf", "Ga", "Ga", "Si", "Si", "Hf", "Hf", "Ga", "Ga", "Ga", "Ga", "Ga", "Ga", "Ga", "Ga", "Ga", "Ga", "Ga", "Ga", "Hf", "Hf", "Ga", "Ga", "Ga", "Ga", "Ga", "Ga", "Hf", "Hf"], "cartesian_positions_angstrom": [[6.629, 5.007, -14.559], [2.783, 1.16, -14.559], [1.914, 3.914, -14.673], [5.76, 7.76, -14.673], [3.866, 5.803, -14.6], [0.02, 1.956, -14.6], [4.853, 2.931, -14.568], [1.006, 6.777, -14.568], [4.959, 4.757, -12.215], [1.112, 0.911, -12.215], [0.059, 3.854, -12.411], [3.905, 7.7, -12.41], [2.976, 2.869, -12.226], [6.823, 6.716, -12.226], [6.066, 1.655, -12.169], [2.22, 5.501, -12.169], [-0.004, 5.336, -10.186], [3.844, 1.489, -10.186], [0.035, 2.408, -10.186], [3.882, 6.253, -10.185], [1.939, 1.917, -8.849], [5.786, 5.764, -8.848], [1.932, 5.788, -8.881], [5.78, 1.941, -8.881], [1.965, 3.861, -7.502], [5.81, 7.708, -7.5], [5.731, 3.846, -7.482], [1.885, -0.0, -7.483], [3.842, 3.846, -6.099], [3.849, 0.002, -6.149], [0.005, 3.849, -6.15], [-0.002, -0.001, -6.099], [3.846, 5.77, -4.76], [3.846, 1.923, -4.76], [0.0, 5.77, -4.76], [0.0, 1.923, -4.76], [5.77, 1.923, -3.4], [5.77, 5.77, -3.4], [1.923, 1.923, -3.4], [1.923, 5.77, -3.4], [5.77, 3.846, -2.04], [5.77, 7.693, -2.04], [1.923, 3.846, -2.04], [1.923, 7.693, -2.04], [0.0, 0.0, -0.68], [0.0, 3.846, -0.68], [3.846, 0.0, -0.68], [3.846, 3.846, -0.68], [0.0, 1.923, 0.68], [0.0, 5.77, 0.68], [3.846, 1.923, 0.68], [3.846, 5.77, 0.68], [1.923, 5.77, 2.04], [1.923, 1.923, 2.04], [5.77, 5.77, 2.04], [5.77, 1.923, 2.04], [1.923, 7.693, 3.4], [1.923, 3.846, 3.4], [5.77, 7.693, 3.4], [5.77, 3.846, 3.4], [3.846, 3.846, 4.76], [3.846, 0.0, 4.76], [0.0, 3.846, 4.76], [0.0, 0.0, 4.76], [3.841, 5.769, 6.123], [3.848, 1.923, 6.124], [7.695, 5.769, 6.124], [7.688, 1.923, 6.123], [1.921, 1.878, 7.476], [5.767, 5.725, 7.475], [5.767, 1.952, 7.493], [1.921, 5.798, 7.494], [5.75, 7.675, 8.743], [1.904, 3.829, 8.743], [1.917, 7.693, 8.935], [5.763, 3.846, 8.936], [3.718, 3.812, 10.197], [7.565, 7.659, 10.197], [3.946, 0.055, 10.201], [0.1, 3.901, 10.201], [3.848, 1.924, 11.591], [7.694, 5.771, 11.591], [1.798, 0.194, 12.122], [5.644, 4.041, 12.122], [2.754, 5.044, 12.118], [6.6, 1.197, 12.118], [0.88, 2.882, 12.219], [4.727, 6.728, 12.219], [4.642, 1.086, 14.195], [0.796, 4.933, 14.195], [7.542, 0.131, 14.379], [3.696, 3.978, 14.379], [2.661, 6.925, 14.479], [6.507, 3.079, 14.479], [1.82, 2.031, 14.458], [5.667, 5.877, 14.458], [0.882, 6.744, 16.678], [4.728, 2.897, 16.678], [6.693, 4.816, 16.72], [2.847, 0.97, 16.72], [5.636, 7.794, 16.675], [1.79, 3.947, 16.675], [-0.051, 1.94, 16.685], [3.795, 5.786, 16.685], [0.012, 3.776, 19.031], [3.859, 7.622, 19.031], [5.774, 1.878, 18.998], [1.927, 5.725, 18.998], [4.839, 4.744, 19.003], [0.993, 0.897, 19.003], [6.745, 6.682, 18.963], [2.898, 2.836, 18.963]]}, "structure_relaxed_in_r2scan": {"lattice_angstrom": [[7.693, 0.0, 0.0], [0.0, 7.693, 0.0], [1.023, 0.817, 35.948]], "species": ["Ga", "Ga", "Ga", "Ga", "Ga", "Ga", "Hf", "Hf", "Ga", "Ga", "Hf", "Hf", "Ga", "Ga", "Ga", "Ga", "Si", "Si", "Si", "Si", "Si", "Si", "Si", "Si", "Si", "Si", "Si", "Si", "Si", "Si", "Si", "Si", "Si", "Si", "Si", "Si", "Si", "Si", "Si", "Si", "Si", "Si", "Si", "Si", "Si", "Si", "Si", "Si", "Si", "Si", "Si", "Si", "Si", "Si", "Si", "Si", "Si", "Si", "Si", "Si", "Si", "Si", "Si", "Si", "Si", "Si", "Si", "Si", "Si", "Si", "Si", "Si", "Si", "Si", "Si", "Si", "Si", "Si", "Si", "Si", "Si", "Si", "Hf", "Hf", "Ga", "Ga", "Si", "Si", "Hf", "Hf", "Ga", "Ga", "Ga", "Ga", "Ga", "Ga", "Ga", "Ga", "Ga", "Ga", "Ga", "Ga", "Hf", "Hf", "Ga", "Ga", "Ga", "Ga", "Ga", "Ga", "Hf", "Hf"], "cartesian_positions_angstrom": [[6.589, 5.032, -14.576], [2.743, 1.186, -14.576], [1.91, 3.883, -14.688], [5.756, 7.729, -14.688], [3.848, 5.765, -14.582], [0.002, 1.918, -14.582], [4.878, 2.885, -14.548], [1.032, 6.732, -14.548], [4.98, 4.698, -12.216], [1.133, 0.852, -12.216], [0.063, 3.851, -12.431], [3.909, 7.698, -12.431], [2.922, 2.889, -12.236], [6.769, 6.736, -12.236], [6.011, 1.697, -12.144], [2.165, 5.543, -12.144], [-0.008, 5.338, -10.201], [3.839, 1.491, -10.201], [0.048, 2.424, -10.181], [3.894, 6.271, -10.181], [1.949, 1.921, -8.847], [5.796, 5.768, -8.845], [1.933, 5.785, -8.888], [5.78, 1.938, -8.887], [1.972, 3.86, -7.499], [5.817, 7.706, -7.496], [5.734, 3.848, -7.485], [1.888, 0.001, -7.486], [3.848, 3.846, -6.094], [3.852, 0.003, -6.154], [0.008, 3.849, -6.155], [0.003, -0.0, -6.094], [3.846, 5.77, -4.76], [3.846, 1.923, -4.76], [0.0, 5.77, -4.76], [0.0, 1.923, -4.76], [5.77, 1.923, -3.4], [5.77, 5.77, -3.4], [1.923, 1.923, -3.4], [1.923, 5.77, -3.4], [5.77, 3.846, -2.04], [5.77, 7.693, -2.04], [1.923, 3.846, -2.04], [1.923, 7.693, -2.04], [0.0, 0.0, -0.68], [0.0, 3.846, -0.68], [3.846, 0.0, -0.68], [3.846, 3.846, -0.68], [0.0, 1.923, 0.68], [0.0, 5.77, 0.68], [3.846, 1.923, 0.68], [3.846, 5.77, 0.68], [1.923, 5.77, 2.04], [1.923, 1.923, 2.04], [5.77, 5.77, 2.04], [5.77, 1.923, 2.04], [1.923, 7.693, 3.4], [1.923, 3.846, 3.4], [5.77, 7.693, 3.4], [5.77, 3.846, 3.4], [3.846, 3.846, 4.76], [3.846, 0.0, 4.76], [0.0, 3.846, 4.76], [0.0, 0.0, 4.76], [3.839, 5.769, 6.126], [3.861, 1.915, 6.123], [7.708, 5.761, 6.123], [7.685, 1.922, 6.126], [1.93, 1.855, 7.463], [5.777, 5.702, 7.463], [5.771, 1.944, 7.518], [1.924, 5.79, 7.518], [5.758, 7.637, 8.74], [1.911, 3.79, 8.74], [1.899, 7.7, 8.95], [5.745, 3.854, 8.95], [3.694, 3.819, 10.23], [7.541, 7.665, 10.23], [3.962, 0.039, 10.196], [0.116, 3.886, 10.196], [3.994, 1.898, 11.586], [7.841, 5.745, 11.586], [1.822, 0.27, 12.116], [5.669, 4.116, 12.116], [2.701, 5.113, 12.107], [6.547, 1.266, 12.107], [0.857, 2.922, 12.26], [4.704, 6.768, 12.26], [4.601, 1.126, 14.194], [0.755, 4.972, 14.194], [7.529, 0.106, 14.376], [3.683, 3.952, 14.376], [2.69, 6.9, 14.457], [6.536, 3.053, 14.457], [1.812, 2.03, 14.51], [5.658, 5.876, 14.51], [0.893, 6.78, 16.717], [4.739, 2.933, 16.717], [6.674, 4.823, 16.76], [2.827, 0.977, 16.76], [5.649, 7.803, 16.654], [1.803, 3.957, 16.654], [-0.061, 1.968, 16.689], [3.786, 5.815, 16.689], [0.025, 3.814, 19.068], [3.872, 7.661, 19.068], [5.757, 1.898, 19.019], [1.911, 5.744, 19.019], [4.811, 4.79, 19.045], [0.965, 0.944, 19.045], [6.727, 6.72, 18.965], [2.881, 2.874, 18.965]]}}, {"contact_face": "(110)", "contact_strains_percent": [0.5, -0.3], "area_angstrom2": 74.0, "formula": "Ga46Hf21Si85", "electron_barrier_eV": 0.32, "hole_barrier_eV": 0.8, "interface_energy_J_per_m2": 1.11, "k_mesh": [6, 2, 1], "largest_force_eV_per_angstrom": 0.035, "relaxation_settled": true, "thickest_mixed_layer_angstrom": 2.0, "contact_atoms": 67, "contact_atoms_over_3.6_angstrom_from_the_semiconductors": 43, "structure_from_the_learned_potential": {"lattice_angstrom": [[3.846, 3.846, 0.0], [-11.539, 7.693, 0.0], [5.521, -3.547, 38.501]], "species": ["Ga", "Ga", "Ga", "Hf", "Hf", "Hf", "Ga", "Ga", "Ga", "Ga", "Ga", "Ga", "Hf", "Hf", "Hf", "Si", "Si", "Si", "Hf", "Si", "Si", "Si", "Hf", "Si", "Si", "Si", "Si", "Si", "Si", "Si", "Si", "Si", "Si", "Si", "Si", "Si", "Si", "Si", "Si", "Si", "Si", "Si", "Si", "Si", "Si", "Si", "Si", "Si", "Si", "Si", "Si", "Si", "Si", "Si", "Si", "Si", "Si", "Si", "Si", "Si", "Si", "Si", "Si", "Si", "Si", "Si", "Si", "Si", "Si", "Si", "Si", "Si", "Si", "Si", "Si", "Si", "Si", "Si", "Si", "Si", "Si", "Si", "Si", "Si", "Si", "Si", "Si", "Si", "Si", "Si", "Si", "Si", "Si", "Si", "Si", "Si", "Si", "Si", "Si", "Si", "Si", "Si", "Ga", "Hf", "Ga", "Ga", "Ga", "Hf", "Hf", "Hf", "Ga", "Ga", "Ga", "Ga", "Ga", "Ga", "Hf", "Hf", "Hf", "Ga", "Ga", "Ga", "Ga", "Ga", "Ga", "Ga", "Ga", "Ga", "Hf", "Hf", "Hf", "Ga", "Ga", "Ga", "Ga", "Ga", "Ga", "Ga", "Ga", "Ga", "Hf", "Hf", "Hf", "Ga", "Ga", "Ga", "Ga", "Ga", "Ga", "Ga", "Ga", "Ga"], "cartesian_positions_angstrom": [[-5.08, 5.01, -15.353], [-6.518, 10.313, -15.283], [-0.031, 3.689, -15.264], [-3.226, 7.0, -15.235], [-2.009, 1.83, -15.167], [-8.359, 8.313, -15.152], [-7.65, 5.82, -14.186], [-5.852, 7.621, -14.083], [-0.624, 6.352, -13.984], [-2.646, 4.449, -13.977], [0.626, 1.168, -13.806], [2.472, 3.051, -13.781], [-6.242, 10.074, -12.634], [-5.184, 5.227, -12.664], [-0.364, 3.621, -12.512], [-3.873, 7.871, -12.55], [1.918, 5.123, -12.407], [-8.005, 7.962, -12.07], [-2.068, 6.106, -11.684], [-3.365, 3.662, -11.458], [0.053, 0.387, -11.401], [-7.657, 5.844, -10.777], [-5.668, 7.649, -10.595], [0.183, 5.339, -10.395], [-7.742, 9.677, -10.284], [0.039, 2.302, -10.122], [-3.979, 5.481, -9.984], [-5.754, 9.643, -8.896], [-1.874, 5.75, -8.896], [-1.896, 1.9, -8.838], [1.954, 2.018, -8.836], [-5.94, 5.735, -8.77], [-9.596, 7.727, -7.543], [-1.953, 3.842, -7.514], [-5.763, 7.713, -7.463], [-1.956, 7.641, -7.481], [1.971, 3.877, -7.426], [3.89, 3.848, -6.111], [-3.85, 7.684, -6.107], [-7.705, 7.695, -6.134], [-0.008, 3.842, -6.134], [-3.857, 3.86, -6.13], [0.0, 1.923, -4.76], [-7.693, 5.77, -4.76], [-7.693, 9.616, -4.76], [0.0, 5.77, -4.76], [-3.846, 5.77, -4.76], [-5.77, 9.616, -3.4], [-1.923, 5.77, -3.4], [-5.77, 5.77, -3.4], [1.923, 1.923, -3.4], [-1.923, 1.923, -3.4], [-9.616, 7.693, -2.04], [-1.923, 7.693, -2.04], [-5.77, 7.693, -2.04], [1.923, 3.846, -2.04], [-1.923, 3.846, -2.04], [-3.846, 7.693, -0.68], [0.0, 3.846, -0.68], [-3.846, 3.846, -0.68], [-7.693, 7.693, -0.68], [3.846, 3.846, -0.68], [-7.693, 5.77, 0.68], [0.0, 5.77, 0.68], [-3.846, 5.77, 0.68], [-7.693, 9.616, 0.68], [0.0, 1.923, 0.68], [-1.923, 5.77, 2.04], [1.923, 1.923, 2.04], [-1.923, 1.923, 2.04], [-5.77, 5.77, 2.04], [-5.77, 9.616, 2.04], [-1.923, 7.693, 3.4], [1.923, 3.846, 3.4], [-1.923, 3.846, 3.4], [-5.77, 7.693, 3.4], [-9.616, 7.693, 3.4], [0.0, 3.846, 4.76], [-7.693, 7.693, 4.76], [3.846, 3.846, 4.76], [-3.846, 3.846, 4.76], [-3.846, 7.693, 4.76], [0.026, 5.771, 6.166], [-7.769, 9.617, 6.097], [-0.017, 1.919, 6.135], [-3.79, 5.761, 6.104], [-7.691, 5.775, 6.118], [-5.843, 9.636, 7.386], [-5.708, 5.794, 7.426], [-1.904, 5.773, 7.535], [1.875, 1.923, 7.524], [-1.891, 1.873, 7.566], [-5.805, 7.729, 8.73], [-5.785, 3.918, 8.836], [-9.695, 7.654, 8.814], [-1.806, 3.82, 8.905], [1.948, 3.785, 8.987], [-3.973, 8.528, 10.008], [-7.733, 7.238, 9.995], [-3.777, 3.94, 10.111], [-7.624, 11.146, 10.311], [0.044, 3.74, 10.41], [-4.897, 6.673, 11.671], [-2.045, 7.693, 11.647], [-6.838, 8.967, 11.698], [-0.14, 5.75, 11.856], [0.163, 1.649, 11.919], [2.134, 3.522, 12.286], [-7.851, 6.054, 12.397], [-2.855, 4.73, 12.485], [-8.726, 8.604, 13.542], [-2.125, 2.194, 13.64], [-6.675, 10.569, 13.716], [-3.535, 7.289, 13.882], [-5.427, 5.36, 13.894], [-0.341, 4.045, 13.865], [-0.939, 6.644, 14.983], [-6.072, 7.929, 14.985], [0.35, 1.526, 14.914], [2.3, 3.425, 15.013], [-8.064, 6.084, 15.092], [-2.85, 4.705, 15.149], [-2.222, 2.15, 16.362], [-3.502, 7.293, 16.483], [-8.615, 8.592, 16.33], [-0.28, 4.088, 16.448], [-5.436, 5.352, 16.489], [-6.713, 10.483, 16.393], [-2.861, 4.72, 17.832], [-8.0, 6.01, 17.805], [2.279, 3.449, 17.748], [0.369, 1.514, 17.7], [-0.94, 6.648, 17.765], [-6.037, 7.896, 17.753], [-0.285, 4.087, 19.111], [-5.427, 5.361, 19.184], [-6.699, 10.496, 19.102], [-2.206, 2.159, 19.091], [-3.506, 7.283, 19.198], [-8.627, 8.566, 19.087], [-0.942, 6.655, 20.508], [-6.075, 7.925, 20.495], [0.362, 1.523, 20.445], [2.341, 3.394, 20.49], [-2.829, 4.7, 20.568], [-8.003, 6.005, 20.543], [-2.211, 2.134, 21.762], [-3.53, 7.292, 21.931], [-8.61, 8.568, 21.808], [-0.255, 4.089, 21.783], [-5.46, 5.366, 21.885], [-6.702, 10.469, 21.849]]}, "structure_relaxed_in_r2scan": {"lattice_angstrom": [[3.846, 3.846, 0.0], [-11.539, 7.693, 0.0], [5.549, -3.531, 38.456]], "species": ["Ga", "Ga", "Ga", "Hf", "Hf", "Hf", "Ga", "Ga", "Ga", "Ga", "Ga", "Ga", "Hf", "Hf", "Hf", "Si", "Si", "Si", "Hf", "Si", "Si", "Si", "Hf", "Si", "Si", "Si", "Si", "Si", "Si", "Si", "Si", "Si", "Si", "Si", "Si", "Si", "Si", "Si", "Si", "Si", "Si", "Si", "Si", "Si", "Si", "Si", "Si", "Si", "Si", "Si", "Si", "Si", "Si", "Si", "Si", "Si", "Si", "Si", "Si", "Si", "Si", "Si", "Si", "Si", "Si", "Si", "Si", "Si", "Si", "Si", "Si", "Si", "Si", "Si", "Si", "Si", "Si", "Si", "Si", "Si", "Si", "Si", "Si", "Si", "Si", "Si", "Si", "Si", "Si", "Si", "Si", "Si", "Si", "Si", "Si", "Si", "Si", "Si", "Si", "Si", "Si", "Si", "Ga", "Hf", "Ga", "Ga", "Ga", "Hf", "Hf", "Hf", "Ga", "Ga", "Ga", "Ga", "Ga", "Ga", "Hf", "Hf", "Hf", "Ga", "Ga", "Ga", "Ga", "Ga", "Ga", "Ga", "Ga", "Ga", "Hf", "Hf", "Hf", "Ga", "Ga", "Ga", "Ga", "Ga", "Ga", "Ga", "Ga", "Ga", "Hf", "Hf", "Hf", "Ga", "Ga", "Ga", "Ga", "Ga", "Ga", "Ga", "Ga", "Ga"], "cartesian_positions_angstrom": [[-5.073, 4.962, -15.32], [-6.496, 10.298, -15.268], [-0.077, 3.715, -15.277], [-3.238, 6.972, -15.163], [-2.014, 1.811, -15.119], [-8.343, 8.306, -15.04], [-7.64, 5.783, -14.178], [-5.844, 7.597, -14.075], [-0.638, 6.319, -13.982], [-2.628, 4.43, -13.954], [0.612, 1.153, -13.812], [2.438, 3.016, -13.78], [-6.255, 10.015, -12.604], [-5.17, 5.273, -12.616], [-0.321, 3.639, -12.516], [-3.895, 7.892, -12.501], [2.005, 5.109, -12.386], [-8.052, 7.959, -11.958], [-2.054, 6.128, -11.645], [-3.345, 3.688, -11.474], [0.115, 0.343, -11.362], [-7.652, 5.852, -10.749], [-5.668, 7.656, -10.53], [0.23, 5.371, -10.481], [-7.773, 9.652, -10.256], [0.064, 2.26, -10.124], [-3.983, 5.452, -9.966], [-5.777, 9.667, -8.882], [-1.879, 5.756, -8.899], [-1.9, 1.903, -8.861], [1.948, 2.047, -8.795], [-5.956, 5.705, -8.768], [-9.594, 7.752, -7.529], [-1.945, 3.848, -7.527], [-5.764, 7.722, -7.477], [-1.964, 7.627, -7.469], [1.965, 3.905, -7.409], [3.89, 3.853, -6.105], [-3.86, 7.678, -6.106], [-7.697, 7.692, -6.139], [-0.015, 3.844, -6.128], [-3.85, 3.863, -6.134], [0.0, 1.923, -4.76], [-7.693, 5.77, -4.76], [-7.693, 9.616, -4.76], [0.0, 5.77, -4.76], [-3.846, 5.77, -4.76], [-5.77, 9.616, -3.4], [-1.923, 5.77, -3.4], [-5.77, 5.77, -3.4], [1.923, 1.923, -3.4], [-1.923, 1.923, -3.4], [-9.616, 7.693, -2.04], [-1.923, 7.693, -2.04], [-5.77, 7.693, -2.04], [1.923, 3.846, -2.04], [-1.923, 3.846, -2.04], [-3.846, 7.693, -0.68], [0.0, 3.846, -0.68], [-3.846, 3.846, -0.68], [-7.693, 7.693, -0.68], [3.846, 3.846, -0.68], [-7.693, 5.77, 0.68], [0.0, 5.77, 0.68], [-3.846, 5.77, 0.68], [-7.693, 9.616, 0.68], [0.0, 1.923, 0.68], [-1.923, 5.77, 2.04], [1.923, 1.923, 2.04], [-1.923, 1.923, 2.04], [-5.77, 5.77, 2.04], [-5.77, 9.616, 2.04], [-1.923, 7.693, 3.4], [1.923, 3.846, 3.4], [-1.923, 3.846, 3.4], [-5.77, 7.693, 3.4], [-9.616, 7.693, 3.4], [0.0, 3.846, 4.76], [-7.693, 7.693, 4.76], [3.846, 3.846, 4.76], [-3.846, 3.846, 4.76], [-3.846, 7.693, 4.76], [0.025, 5.775, 6.156], [-7.772, 9.617, 6.101], [-0.02, 1.919, 6.139], [-3.794, 5.757, 6.102], [-7.695, 5.777, 6.114], [-5.843, 9.642, 7.39], [-5.714, 5.788, 7.419], [-1.898, 5.77, 7.522], [1.869, 1.925, 7.535], [-1.904, 1.876, 7.561], [-5.784, 7.73, 8.726], [-5.798, 3.905, 8.83], [-9.69, 7.656, 8.837], [-1.813, 3.83, 8.893], [1.956, 3.794, 8.982], [-3.977, 8.542, 10.023], [-7.703, 7.222, 9.97], [-3.783, 4.051, 10.097], [-7.623, 11.142, 10.328], [0.031, 3.755, 10.41], [-4.944, 6.684, 11.768], [-2.03, 7.712, 11.642], [-6.768, 8.887, 11.769], [-0.16, 5.764, 11.905], [0.127, 1.686, 11.947], [2.136, 3.542, 12.242], [-7.867, 6.064, 12.391], [-2.863, 4.728, 12.486], [-8.685, 8.632, 13.579], [-2.138, 2.174, 13.66], [-6.645, 10.601, 13.722], [-3.521, 7.315, 13.886], [-5.437, 5.347, 13.927], [-0.355, 4.045, 13.89], [-0.918, 6.646, 14.908], [-6.071, 7.935, 14.947], [0.368, 1.541, 14.888], [2.305, 3.448, 14.991], [-8.047, 6.071, 15.106], [-2.893, 4.767, 15.166], [-2.196, 2.162, 16.38], [-3.48, 7.299, 16.488], [-8.606, 8.596, 16.35], [-0.263, 4.093, 16.464], [-5.426, 5.354, 16.506], [-6.705, 10.501, 16.396], [-2.845, 4.719, 17.841], [-7.985, 6.006, 17.814], [2.296, 3.452, 17.739], [0.381, 1.522, 17.68], [-0.911, 6.634, 17.73], [-6.062, 7.927, 17.724], [-0.279, 4.078, 19.121], [-5.407, 5.356, 19.18], [-6.69, 10.501, 19.102], [-2.192, 2.164, 19.084], [-3.489, 7.282, 19.185], [-8.624, 8.574, 19.096], [-0.934, 6.644, 20.491], [-6.065, 7.917, 20.454], [0.371, 1.523, 20.432], [2.306, 3.438, 20.49], [-2.844, 4.714, 20.589], [-7.988, 5.989, 20.546], [-2.197, 2.124, 21.743], [-3.519, 7.287, 21.897], [-8.594, 8.59, 21.783], [-0.259, 4.071, 21.768], [-5.434, 5.365, 21.878], [-6.68, 10.478, 21.814]]}}, {"contact_face": "(001)", "contact_strains_percent": [-0.3, -0.3], "area_angstrom2": 74.0, "formula": "Ga50Hf24Si85", "electron_barrier_eV": 0.14, "hole_barrier_eV": 0.98, "interface_energy_J_per_m2": 1.25, "depth_of_the_deepest_atom_whose_bonding_differs_from_the_bulks_angstrom": 4.0, "k_mesh": [4, 4, 1], "largest_force_eV_per_angstrom": 0.063, "relaxation_settled": true, "thickest_mixed_layer_angstrom": 1.6, "contact_atoms": 74, "contact_atoms_over_3.6_angstrom_from_the_semiconductors": 50, "structure_from_the_learned_potential": {"lattice_angstrom": [[3.846, 7.693, 0.0], [-7.693, 3.846, 0.0], [1.175, 2.773, 39.599]], "species": ["Ga", "Ga", "Ga", "Ga", "Ga", "Ga", "Ga", "Ga", "Ga", "Ga", "Ga", "Hf", "Ga", "Ga", "Ga", "Hf", "Hf", "Hf", "Hf", "Ga", "Si", "Si", "Si", "Si", "Si", "Hf", "Hf", "Si", "Si", "Si", "Si", "Si", "Si", "Si", "Si", "Si", "Si", "Si", "Si", "Si", "Si", "Si", "Si", "Si", "Si", "Si", "Si", "Si", "Si", "Si", "Si", "Si", "Si", "Si", "Si", "Si", "Si", "Si", "Si", "Si", "Si", "Si", "Si", "Si", "Si", "Si", "Si", "Si", "Si", "Si", "Si", "Si", "Si", "Si", "Si", "Si", "Si", "Si", "Si", "Si", "Si", "Si", "Si", "Si", "Si", "Si", "Si", "Si", "Si", "Si", "Si", "Si", "Si", "Si", "Si", "Si", "Si", "Si", "Si", "Si", "Si", "Si", "Hf", "Hf", "Si", "Si", "Si", "Si", "Si", "Ga", "Hf", "Hf", "Hf", "Hf", "Ga", "Ga", "Hf", "Ga", "Ga", "Ga", "Ga", "Ga", "Ga", "Ga", "Ga", "Ga", "Ga", "Ga", "Ga", "Hf", "Hf", "Hf", "Hf", "Hf", "Ga", "Ga", "Ga", "Ga", "Ga", "Ga", "Ga", "Ga", "Ga", "Ga", "Ga", "Ga", "Ga", "Ga", "Ga", "Hf", "Hf", "Hf", "Hf", "Hf", "Ga", "Ga", "Ga", "Ga", "Ga"], "cartesian_positions_angstrom": [[1.254, 5.14, -16.106], [-1.85, 5.619, -16.061], [-1.347, 8.678, -16.03], [0.662, 2.592, -15.974], [-4.348, 6.161, -15.962], [-3.89, 8.831, -15.953], [1.769, 8.246, -15.954], [-1.983, 3.066, -15.925], [-7.3, 3.776, -15.922], [-4.626, 3.488, -15.869], [-0.04, 6.92, -14.969], [-0.344, 4.306, -13.868], [-5.344, 7.65, -13.773], [-2.465, 9.896, -13.583], [-3.089, 4.491, -13.649], [-2.625, 7.18, -13.703], [2.483, 6.594, -13.714], [-5.889, 4.939, -13.692], [0.221, 9.413, -13.441], [-0.904, 1.65, -13.096], [-0.094, 6.747, -12.469], [-7.339, 3.715, -11.689], [-4.451, 3.899, -11.645], [0.977, 3.604, -11.629], [-4.242, 7.643, -11.454], [-1.695, 3.717, -11.151], [1.728, 7.818, -10.809], [-0.144, 9.618, -10.4], [0.065, 5.666, -10.267], [0.123, 1.816, -10.239], [-3.818, 5.708, -10.202], [-3.818, 9.577, -10.197], [-1.948, 2.065, -8.901], [-1.868, 5.739, -8.864], [-1.911, 9.607, -8.839], [1.937, 5.804, -8.826], [-5.717, 5.686, -8.788], [1.902, 7.759, -7.517], [-5.754, 7.677, -7.501], [-1.911, 7.68, -7.507], [-1.924, 3.885, -7.427], [-5.769, 3.801, -7.44], [-0.009, 7.699, -6.132], [-3.856, 3.84, -6.094], [-3.832, 7.691, -6.133], [-7.707, 3.854, -6.13], [0.026, 3.845, -6.119], [0.0, 9.616, -4.76], [-3.846, 5.77, -4.76], [-3.846, 9.616, -4.76], [0.0, 1.923, -4.76], [0.0, 5.77, -4.76], [1.923, 5.77, -3.4], [-1.923, 1.923, -3.4], [-1.923, 5.77, -3.4], [-1.923, 9.616, -3.4], [-5.77, 5.77, -3.4], [1.923, 7.693, -2.04], [-1.923, 3.846, -2.04], [-1.923, 7.693, -2.04], [-5.77, 3.846, -2.04], [-5.77, 7.693, -2.04], [-3.846, 7.693, -0.68], [-7.693, 3.846, -0.68], [0.0, 3.846, -0.68], [0.0, 7.693, -0.68], [-3.846, 3.846, -0.68], [-3.846, 9.616, 0.68], [0.0, 1.923, 0.68], [0.0, 5.77, 0.68], [0.0, 9.616, 0.68], [-3.846, 5.77, 0.68], [-1.923, 5.77, 2.04], [-1.923, 9.616, 2.04], [-5.77, 5.77, 2.04], [1.923, 5.77, 2.04], [-1.923, 1.923, 2.04], [-1.923, 7.693, 3.4], [-5.77, 3.846, 3.4], [-5.77, 7.693, 3.4], [1.923, 7.693, 3.4], [-1.923, 3.846, 3.4], [0.0, 3.846, 4.76], [0.0, 7.693, 4.76], [-3.846, 3.846, 4.76], [-3.846, 7.693, 4.76], [-3.846, 11.539, 4.76], [0.043, 5.77, 6.09], [-0.051, 9.614, 6.083], [-3.791, 5.783, 6.146], [-3.858, 9.606, 6.126], [-0.023, 1.92, 6.131], [-2.009, 1.878, 7.423], [-1.944, 9.603, 7.471], [-5.743, 5.754, 7.459], [-1.797, 5.8, 7.534], [1.909, 5.72, 7.502], [-5.822, 3.818, 8.831], [-2.049, 3.726, 8.879], [1.863, 7.672, 8.839], [1.815, 3.788, 8.897], [-1.923, 7.829, 9.029], [-3.733, 5.964, 9.44], [-0.131, 5.529, 9.779], [-0.056, 0.406, 10.094], [-0.272, 2.869, 10.283], [0.047, 8.283, 10.277], [-3.999, 3.491, 10.325], [-4.798, 7.788, 11.096], [-2.193, 4.75, 11.72], [-2.132, 7.474, 12.06], [-2.754, 2.037, 12.318], [-4.368, 10.313, 12.329], [-4.943, 5.209, 12.344], [0.633, 6.932, 12.294], [-1.647, 10.156, 12.237], [0.461, 4.186, 12.503], [-0.044, 1.494, 12.43], [-4.622, 7.724, 13.6], [-0.366, 8.461, 14.5], [-3.918, 3.449, 14.556], [-3.294, 5.921, 14.592], [-0.784, 5.815, 14.56], [-6.561, 3.882, 14.586], [-1.259, 3.174, 14.604], [2.303, 8.184, 14.592], [1.772, 5.687, 14.69], [-2.868, 9.032, 14.664], [-6.398, 6.435, 14.741], [0.73, 6.992, 16.874], [-1.561, 10.047, 16.877], [-0.051, 1.58, 16.895], [-2.344, 4.664, 16.874], [-4.64, 7.74, 16.79], [-1.954, 7.354, 16.975], [-4.265, 10.434, 16.974], [-2.732, 1.978, 16.788], [-5.035, 5.046, 16.95], [0.349, 4.286, 16.909], [-0.803, 5.814, 19.117], [-3.134, 8.881, 19.102], [2.252, 8.143, 19.133], [-3.869, 3.491, 19.125], [-6.176, 6.604, 19.102], [-0.401, 8.519, 19.133], [-6.573, 3.903, 19.116], [-1.208, 3.118, 19.129], [-3.51, 6.216, 19.103], [1.89, 5.415, 19.106], [-4.259, 10.418, 21.333], [-2.724, 1.984, 21.442], [-5.031, 5.06, 21.347], [0.352, 4.278, 21.359], [-1.976, 7.351, 21.35], [0.73, 6.97, 21.356], [-1.574, 10.052, 21.289], [-0.028, 1.587, 21.308], [-2.337, 4.671, 21.309], [-4.657, 7.737, 21.466]]}, "structure_relaxed_in_r2scan": {"lattice_angstrom": [[3.846, 7.693, 0.0], [-7.693, 3.846, 0.0], [1.179, 2.801, 39.622]], "species": ["Ga", "Ga", "Ga", "Ga", "Ga", "Ga", "Ga", "Ga", "Ga", "Ga", "Ga", "Hf", "Ga", "Ga", "Ga", "Hf", "Hf", "Hf", "Hf", "Ga", "Si", "Si", "Si", "Si", "Si", "Hf", "Hf", "Si", "Si", "Si", "Si", "Si", "Si", "Si", "Si", "Si", "Si", "Si", "Si", "Si", "Si", "Si", "Si", "Si", "Si", "Si", "Si", "Si", "Si", "Si", "Si", "Si", "Si", "Si", "Si", "Si", "Si", "Si", "Si", "Si", "Si", "Si", "Si", "Si", "Si", "Si", "Si", "Si", "Si", "Si", "Si", "Si", "Si", "Si", "Si", "Si", "Si", "Si", "Si", "Si", "Si", "Si", "Si", "Si", "Si", "Si", "Si", "Si", "Si", "Si", "Si", "Si", "Si", "Si", "Si", "Si", "Si", "Si", "Si", "Si", "Si", "Si", "Hf", "Hf", "Si", "Si", "Si", "Si", "Si", "Ga", "Hf", "Hf", "Hf", "Hf", "Ga", "Ga", "Hf", "Ga", "Ga", "Ga", "Ga", "Ga", "Ga", "Ga", "Ga", "Ga", "Ga", "Ga", "Ga", "Hf", "Hf", "Hf", "Hf", "Hf", "Ga", "Ga", "Ga", "Ga", "Ga", "Ga", "Ga", "Ga", "Ga", "Ga", "Ga", "Ga", "Ga", "Ga", "Ga", "Hf", "Hf", "Hf", "Hf", "Hf", "Ga", "Ga", "Ga", "Ga", "Ga"], "cartesian_positions_angstrom": [[1.219, 5.134, -16.121], [-1.832, 5.622, -16.092], [-1.343, 8.609, -16.033], [0.667, 2.571, -15.976], [-4.336, 6.142, -15.98], [-3.893, 8.796, -15.975], [1.702, 8.206, -15.987], [-1.964, 3.058, -15.95], [-7.339, 3.727, -15.884], [-4.629, 3.436, -15.843], [-0.047, 6.876, -14.914], [-0.343, 4.289, -13.864], [-5.334, 7.623, -13.772], [-2.488, 9.832, -13.511], [-3.089, 4.411, -13.625], [-2.624, 7.134, -13.73], [2.443, 6.589, -13.674], [-5.896, 4.904, -13.706], [0.174, 9.314, -13.336], [-0.923, 1.661, -13.08], [-0.127, 6.694, -12.422], [-7.341, 3.7, -11.716], [-4.458, 3.888, -11.649], [1.008, 3.601, -11.66], [-4.202, 7.614, -11.46], [-1.666, 3.745, -11.158], [1.74, 7.801, -10.793], [-0.128, 9.621, -10.416], [0.06, 5.691, -10.21], [0.091, 1.812, -10.283], [-3.828, 5.689, -10.19], [-3.756, 9.554, -10.234], [-1.965, 2.093, -8.893], [-1.876, 5.784, -8.834], [-1.881, 9.604, -8.826], [1.997, 5.785, -8.833], [-5.744, 5.68, -8.805], [1.916, 7.757, -7.536], [-5.753, 7.666, -7.511], [-1.917, 7.703, -7.474], [-1.927, 3.904, -7.43], [-5.763, 3.805, -7.436], [0.008, 7.698, -6.135], [-3.852, 3.846, -6.089], [-3.845, 7.692, -6.124], [-7.706, 3.853, -6.134], [0.024, 3.846, -6.124], [0.0, 9.616, -4.76], [-3.846, 5.77, -4.76], [-3.846, 9.616, -4.76], [0.0, 1.923, -4.76], [0.0, 5.77, -4.76], [1.923, 5.77, -3.4], [-1.923, 1.923, -3.4], [-1.923, 5.77, -3.4], [-1.923, 9.616, -3.4], [-5.77, 5.77, -3.4], [1.923, 7.693, -2.04], [-1.923, 3.846, -2.04], [-1.923, 7.693, -2.04], [-5.77, 3.846, -2.04], [-5.77, 7.693, -2.04], [-3.846, 7.693, -0.68], [-7.693, 3.846, -0.68], [0.0, 3.846, -0.68], [0.0, 7.693, -0.68], [-3.846, 3.846, -0.68], [-3.846, 9.616, 0.68], [0.0, 1.923, 0.68], [0.0, 5.77, 0.68], [0.0, 9.616, 0.68], [-3.846, 5.77, 0.68], [-1.923, 5.77, 2.04], [-1.923, 9.616, 2.04], [-5.77, 5.77, 2.04], [1.923, 5.77, 2.04], [-1.923, 1.923, 2.04], [-1.923, 7.693, 3.4], [-5.77, 3.846, 3.4], [-5.77, 7.693, 3.4], [1.923, 7.693, 3.4], [-1.923, 3.846, 3.4], [0.0, 3.846, 4.76], [0.0, 7.693, 4.76], [-3.846, 3.846, 4.76], [-3.846, 7.693, 4.76], [-3.846, 11.539, 4.76], [0.06, 5.772, 6.094], [-0.047, 9.614, 6.082], [-3.794, 5.775, 6.159], [-3.836, 9.612, 6.106], [-0.029, 1.918, 6.138], [-2.012, 1.906, 7.437], [-1.942, 9.58, 7.466], [-5.763, 5.702, 7.47], [-1.776, 5.821, 7.528], [1.951, 5.726, 7.479], [-5.845, 3.762, 8.871], [-2.053, 3.754, 8.923], [1.844, 7.683, 8.82], [1.842, 3.793, 8.848], [-1.924, 7.823, 9.048], [-3.745, 5.952, 9.434], [-0.112, 5.502, 9.784], [-0.091, 0.353, 10.103], [-0.297, 2.832, 10.324], [0.04, 8.293, 10.275], [-4.005, 3.492, 10.351], [-4.854, 7.814, 11.06], [-2.185, 4.766, 11.712], [-2.229, 7.516, 11.969], [-2.781, 2.041, 12.332], [-4.409, 10.306, 12.367], [-4.944, 5.243, 12.315], [0.565, 6.93, 12.25], [-1.706, 10.175, 12.153], [0.445, 4.186, 12.504], [-0.058, 1.477, 12.42], [-4.659, 7.732, 13.553], [-0.41, 8.464, 14.47], [-3.965, 3.478, 14.515], [-3.33, 5.974, 14.617], [-0.783, 5.796, 14.602], [-6.588, 3.886, 14.616], [-1.274, 3.171, 14.608], [2.298, 8.172, 14.617], [1.777, 5.664, 14.732], [-2.927, 9.03, 14.667], [-6.401, 6.476, 14.766], [0.723, 6.999, 16.892], [-1.566, 10.042, 16.877], [-0.051, 1.589, 16.909], [-2.364, 4.669, 16.871], [-4.65, 7.739, 16.833], [-1.953, 7.353, 16.819], [-4.267, 10.439, 16.95], [-2.734, 1.987, 16.76], [-5.048, 5.038, 16.894], [0.33, 4.297, 16.931], [-0.815, 5.839, 19.129], [-3.139, 8.871, 19.116], [2.251, 8.157, 19.138], [-3.869, 3.507, 19.133], [-6.181, 6.596, 19.131], [-0.41, 8.533, 19.125], [-6.582, 3.905, 19.129], [-1.209, 3.133, 19.14], [-3.511, 6.217, 19.118], [1.885, 5.418, 19.14], [-4.267, 10.431, 21.349], [-2.726, 1.993, 21.428], [-5.024, 5.072, 21.383], [0.347, 4.275, 21.388], [-1.983, 7.364, 21.369], [0.718, 6.968, 21.352], [-1.579, 10.066, 21.31], [-0.023, 1.591, 21.359], [-2.336, 4.686, 21.42], [-4.662, 7.748, 21.494]]}}], "notes_on_the_results": {"notes": ["at electron barriers under 0.11 eV the Fermi level is inside r²SCAN's own conduction band, whose electrons may hold the barrier up", "in 2 of its 4 cells the two crystals have mixed, so the interface isn't abrupt: the barrier there is that of the mixed layer found, and not of the contact's own crystal and face, and the interface energy includes the heat of that reaction, as far as this thin cell and short search let it go", "the search could add or remove atoms at the chemical potentials given, as if from a reservoir, and the interface energy includes what that gained; had the two crystals been their only source, with pure elements left over, the same cells would give 1.54 J/m², or less if those elements reacted in turn"]}, "run_times": ["structure search with the learned potential PET-MAD, 4 runs (112 to 159 atoms): 669 to 982 s each on 16 vCPUs (AMD EPYC).", "r²SCAN relaxation in our DFT code, 4 runs (112 to 159 atoms): 75 to 851 s each on 16 vCPUs (AMD EPYC, Intel Xeon).", "r²SCAN single point in our DFT code (122 atoms): 910 s on 16 vCPUs (Intel Xeon).", "r²SCAN single point in our DFT code, 3 runs (112 to 159 atoms): 93 to 224 s each on 16 vCPUs (AMD EPYC, Intel Xeon)."]}